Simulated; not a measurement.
{"formula": "TiB2", "space_group": "P6/mmm", "property": "the elastic constants, and the bulk, shear and Young's moduli", "method": {"name": "small strains, starting from the crystal as relaxed in BEEF-vdW", "program": "VASP 6.6.1", "run_in": "BEEF-vdW", "as_run": ["VASP strained the relaxed crystal, in BEEF-vdW."], "in_general": "The cell is strained slightly along each independent direction, its atoms are relaxed, and the elastic constants are read from the stresses, in the ground state's own method and magnetic order. The moduli are Hill's means for a dense polycrystal at 0 K. They say how a perfect crystal gives at first, and nothing of when it yields or breaks. Our DFT code, VASP or ABINIT gives the forces and stresses, and our own scripts fit the constants to them. Outside our DFT code they also relax the atoms, and they correct VASP's stress for its cutoff."}, "notes": ["VASP strained the relaxed crystal, in BEEF-vdW."], "structure": {"cell": {"a": 3.03, "c": 3.223}, "sites": [["Ti", "1a", 0, 0, 0], ["B", "2d", "1/3", "2/3", 0.5]], "relaxed_in": "BEEF-vdW", "starting_structure": "a measured one from the Crystallography Open Database"}, "values": {"bulk_modulus_in_GPa": 256, "shear_modulus_in_GPa": 259, "Young's_modulus_in_GPa": 580}, "notes_on_the_results": {"notes": ["Elastic constants in GPa (atoms relaxed under strains of about 2%, x along a and y in the plane of a and b): C₁₁ = 652, C₁₂ = 67.9, C₁₃ = 109, C₃₃ = 448, C₄₄ = 264.", "A polycrystal, by Hill's mean: bulk modulus 256 GPa, shear modulus 259 GPa, Young's modulus 580 GPa, Poisson's ratio 0.12."]}, "run_times": {"this_calculation": ["The learned potential PET-OMat, finite-difference Hessian to precondition DFT's relaxation, 4 runs (3 atoms): 1 to 12 s each on 4 vCPUs (Intel Xeon), summing to 25 s.", "VASP, BEEF-vdW relaxation in a fixed cell for the elastic constants, 4 runs (3 atoms, 13,248 k-points): from 51 s (1 step) to 5.7 min (2 steps) on 16 vCPUs, summing to 13 min.", "Together these used 3.5 vCPU-hours."]}}